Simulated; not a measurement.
{"material": "amorphous Hf₅₉Ta₂₈Al₁₃ oxide", "family": "amorphous high-κ oxides", "design": {"base": "Hf", "second": "Ta", "second_percent": 28, "third": "Al", "third_percent": 13, "fourth": null, "fourth_percent": 0, "nitrogen": 0}, "nominal_atomic_percent": {"Al": 4.23, "Hf": 19.19, "O": 67.48, "Ta": 9.11}, "method": "One cell of this glass, which learned potentials quenched from the melt and DFT then relaxed. One cell's values scatter about the glass's. Springs kept the hot anions from pairing. So fast a quench leaves more disorder than a real glass has, and the composition may really crystallise or unmix. VASP then calculated the cells in r²SCAN+rVV10 at one k-point, without spin. A cell counts as relaxed if no force is over 0.15 eV/Å. A learned potential proposes how the ions follow a strain or a field, and directions in which it slides are pinned. That can leave one cell's modulus a fifth too high. The moduli are Voigt's averages, an upper bound. Neighbours are counted within 1.32 times the cation's usual distance to its three nearest anions, and their means are over the cations. The mean bond length averages each kind of bond's median. The formation energy is from the elements' crystals and molecules, whose runs had their own cutoff and k-meshes, with no correction. The electrons' responses are plain r²SCAN's. The spectrum is of independent electrons on a finer mesh, with the empty bands raised by HSE06's shift. Tauc's line is fitted where α is 30,000 to 200,000 per cm, and no gap is given where it ends well below the cells' lowest transitions. The index is at 633 nm, from ε∞ in a finite field, with that spectrum's dispersion.", "check_against_measurements": {"summary": "Against measurements on dense films and bulk glasses of oxides and oxynitrides, this method's mean error, and its root-mean-square error in a change, were: density 1% low and 5% (45 cases); Young's modulus 18% low and 21% (29 cases); index 1% high and 3% (34 cases); dielectric constant κ 3% low and 37% (76 cases); Tauc gap 13% low and 23% (31 cases, and 1 with no value). Over amorphous materials of all sorts, they were 1% high and 2% for 50 bond lengths, and 1% high and 13% for 53 coordination numbers. No formation energy or thermal conductivity was compared.", "properties": {"density": {"bar": "met", "least_change_taken_as_resolved": "12%"}, "Young's modulus": {"bar": "missed, with an error in a change of 21% (23% among films), against a bar of 11% and 64% for predicting no change", "least_change_taken_as_resolved": "26%"}, "refractive index": {"bar": "missed, with an error in a change of 4.1% among films, against a bar of 3.5% and 19% for predicting no change", "least_change_taken_as_resolved": "7%"}, "dielectric constant κ": {"bar": "missed, with an error in a change of 37% (45% among films), against a bar of 15% and 90% for predicting no change", "least_change_taken_as_resolved": "57%"}, "Tauc gap": {"bar": "missed, with an error in a change of 23%, against a bar of 9% and 39% for predicting no change", "least_change_taken_as_resolved": "26%"}, "mean bond length": {"bar": "missed, with an error in a change of 2.7% among films, against a bar of 2% and 22% for predicting no change", "least_change_taken_as_resolved": "4%"}, "mean coordination number": {"bar": "missed, with an error in a change of 13% (15% among films), against a bar of 10% and 69% for predicting no change", "least_change_taken_as_resolved": "17%"}}}, "atoms_in_the_cell": {"Al": 4, "Hf": 19, "O": 69, "Ta": 10}, "density_g_per_cm3": 8.301, "youngs_modulus_gpa": 147.713, "mean_coordination": 5.879, "mean_bond_length_angstrom": 2.036, "formation_energy_ev_per_atom": -3.453, "bulk_modulus_gpa": 118.551, "shear_modulus_gpa": 57.15, "failures": [], "structure_from_the_learned_potential": {"cubic_cell_side_angstrom": 10.893, "positions_angstrom": {"Al": [[5.199, 5.181, 4.151], [1.843, 1.135, 9.296], [4.079, 10.164, 10.494], [6.832, 0.527, 2.045]], "Hf": [[10.667, 4.952, 1.957], [5.387, 2.333, 3.779], [2.729, 0.513, 5.912], [7.134, 1.51, 9.539], [7.421, 4.0, 6.428], [1.402, 7.398, 3.507], [1.233, 3.223, 7.139], [5.76, 0.363, 6.797], [1.455, 4.643, 9.85], [6.763, 8.689, 8.452], [5.288, 4.541, 0.593], [1.211, 6.619, 6.718], [1.262, 8.058, 0.326], [6.873, 9.433, 4.334], [4.039, 7.233, 9.604], [10.441, 2.252, 0.162], [9.282, 2.176, 3.2], [10.512, 9.64, 5.273], [4.314, 7.921, 6.273]], "O": [[6.322, 3.898, 4.671], [7.541, 2.077, 7.301], [2.856, 4.032, 8.292], [2.848, 10.744, 3.934], [1.637, 5.338, 3.075], [0.381, 6.894, 1.693], [8.021, 8.142, 0.877], [2.427, 7.543, 5.245], [1.654, 4.741, 5.715], [5.326, 9.054, 9.872], [5.567, 8.808, 1.955], [3.397, 3.508, 10.802], [10.16, 5.34, 10.49], [9.839, 0.625, 4.578], [9.002, 9.866, 9.813], [0.027, 3.445, 3.481], [6.869, 10.697, 8.434], [8.984, 2.006, 9.77], [9.373, 3.364, 1.496], [4.951, 6.737, 0.55], [8.642, 2.87, 5.084], [8.689, 8.629, 5.006], [5.344, 7.345, 8.018], [4.971, 6.394, 5.303], [7.28, 2.034, 2.854], [7.939, 10.138, 2.628], [10.799, 8.221, 6.993], [7.052, 0.372, 0.337], [0.158, 7.968, 9.579], [2.675, 8.397, 2.215], [4.837, 8.937, 4.423], [7.216, 5.568, 0.249], [9.424, 10.461, 7.095], [5.543, 0.218, 3.218], [6.072, 3.16, 10.163], [1.406, 1.25, 0.3], [3.498, 0.841, 9.958], [7.253, 0.305, 5.378], [10.742, 6.685, 4.868], [0.794, 10.627, 9.014], [9.021, 5.704, 2.922], [2.849, 7.221, 7.758], [0.593, 5.157, 8.027], [2.896, 8.884, 10.352], [4.654, 1.516, 5.471], [4.816, 5.247, 9.588], [4.055, 10.128, 6.833], [7.143, 7.442, 3.521], [3.907, 3.936, 3.982], [2.283, 6.359, 10.458], [3.912, 10.888, 1.271], [5.238, 1.743, 8.275], [9.636, 0.84, 1.492], [1.183, 10.317, 6.176], [10.709, 9.383, 0.954], [2.391, 2.322, 2.612], [1.75, 2.274, 5.316], [6.347, 9.043, 6.455], [5.567, 4.196, 7.19], [4.891, 2.674, 1.767], [10.363, 2.291, 6.992], [0.3, 8.999, 3.603], [8.254, 7.402, 8.899], [5.732, 5.454, 2.469], [8.132, 4.601, 8.356], [8.177, 5.768, 5.834], [2.355, 1.552, 7.633], [0.808, 2.694, 9.268], [0.908, 3.817, 0.718]], "Ta": [[4.664, 3.546, 8.627], [1.953, 3.687, 4.019], [3.132, 1.884, 0.969], [6.5, 7.244, 1.653], [8.861, 6.737, 4.458], [3.933, 9.714, 2.9], [9.004, 1.292, 6.272], [8.984, 9.887, 0.864], [10.435, 9.409, 8.558], [8.489, 5.731, 9.734]]}}, "structure_relaxed_by_dft": {"cubic_cell_side_angstrom": 10.866, "positions_angstrom": {"Al": [[5.198, 5.162, 4.157], [1.832, 1.13, 9.284], [4.086, 10.145, 10.464], [6.809, 0.53, 2.033]], "Hf": [[10.641, 4.947, 1.953], [5.372, 2.323, 3.775], [2.704, 0.502, 5.906], [7.11, 1.533, 9.491], [7.414, 3.993, 6.42], [1.416, 7.368, 3.491], [1.217, 3.215, 7.125], [5.738, 0.364, 6.772], [1.433, 4.648, 9.829], [6.776, 8.682, 8.426], [5.257, 4.538, 0.59], [1.203, 6.599, 6.702], [1.259, 8.038, 0.312], [6.849, 9.402, 4.307], [4.035, 7.226, 9.578], [10.42, 2.244, 0.163], [9.259, 2.171, 3.187], [10.49, 9.611, 5.24], [4.297, 7.905, 6.272]], "O": [[6.313, 3.876, 4.674], [7.512, 2.074, 7.292], [2.834, 4.048, 8.257], [2.813, 10.714, 3.926], [1.648, 5.323, 3.055], [0.373, 6.888, 1.693], [8.016, 8.109, 0.88], [2.431, 7.526, 5.237], [1.643, 4.732, 5.7], [5.333, 9.027, 9.862], [5.57, 8.782, 1.984], [3.381, 3.509, 10.767], [10.161, 5.324, 10.474], [9.826, 0.618, 4.558], [8.94, 9.79, 9.747], [0.027, 3.438, 3.472], [6.827, 10.685, 8.423], [8.97, 1.988, 9.741], [9.344, 3.359, 1.487], [4.927, 6.72, 0.57], [8.624, 2.871, 5.069], [8.676, 8.612, 4.962], [5.353, 7.338, 8.004], [4.973, 6.387, 5.293], [7.26, 2.024, 2.855], [7.915, 10.113, 2.614], [10.74, 8.176, 6.947], [7.06, 0.373, 0.327], [0.183, 7.922, 9.521], [2.689, 8.363, 2.205], [4.814, 8.926, 4.431], [7.19, 5.56, 0.243], [9.379, 10.419, 7.069], [5.526, 0.215, 3.211], [6.048, 3.163, 10.133], [1.402, 1.239, 0.304], [3.5, 0.855, 9.937], [7.228, 0.326, 5.35], [10.73, 6.661, 4.841], [0.768, 10.611, 9.01], [8.975, 5.689, 2.898], [2.84, 7.205, 7.752], [0.563, 5.147, 8.002], [2.889, 8.884, 10.321], [4.618, 1.509, 5.457], [4.799, 5.251, 9.566], [4.037, 10.091, 6.827], [7.112, 7.408, 3.539], [3.903, 3.927, 3.981], [2.29, 6.347, 10.44], [3.915, 10.858, 1.266], [5.219, 1.751, 8.242], [9.62, 0.837, 1.494], [1.17, 10.263, 6.211], [10.67, 9.363, 0.913], [2.394, 2.306, 2.623], [1.735, 2.258, 5.311], [6.348, 9.038, 6.435], [5.558, 4.213, 7.171], [4.883, 2.659, 1.753], [10.328, 2.272, 6.991], [0.328, 8.984, 3.574], [8.257, 7.365, 8.845], [5.722, 5.427, 2.472], [8.12, 4.558, 8.36], [8.174, 5.758, 5.847], [2.35, 1.55, 7.624], [0.817, 2.698, 9.252], [0.91, 3.805, 0.729]], "Ta": [[4.638, 3.552, 8.598], [1.946, 3.673, 4.012], [3.136, 1.881, 0.966], [6.489, 7.199, 1.661], [8.841, 6.716, 4.447], [3.92, 9.692, 2.898], [8.97, 1.278, 6.245], [8.935, 9.868, 0.837], [10.41, 9.371, 8.511], [8.482, 5.715, 9.715]]}}, "run_times": ["melt and quench on the learned potential PET-MAD-S 1.6 (with VASP's single points, to correct its pressure), 6 runs (96 to 102 atoms): 4,846 to 7,751 s each on 4 vCPUs (AMD EPYC, Intel Xeon).", "r²SCAN+rVV10 relaxation in VASP, 6 runs (96 to 102 atoms): 255 to 2,541 s each on 16 vCPUs (AMD EPYC, Intel Xeon).", "r²SCAN response to a field in VASP, 4 runs (96 to 102 atoms): 1,152 to 2,354 s each on 16 vCPUs (AMD EPYC, Intel Xeon).", "r²SCAN+rVV10 force constants in VASP, 4 runs (96 to 102 atoms): 695 to 922 s each on 16 vCPUs (AMD EPYC, Intel Xeon).", "r²SCAN+rVV10 elastic constants in VASP, 6 runs (96 to 102 atoms): 805 to 2,781 s each on 16 vCPUs (AMD EPYC, Intel Xeon).", "HSE06 levels in VASP, 4 runs (96 to 102 atoms): 169 to 204 s each on 16 vCPUs (AMD EPYC, Intel Xeon).", "r²SCAN optical spectrum in VASP, 4 runs (96 to 102 atoms): 571 to 942 s each on 16 vCPUs (AMD EPYC, Intel Xeon)."]}